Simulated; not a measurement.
{"material": "amorphous MgSiO₃ on Ge₇Sn", "family": "amorphous insulators on silicon, germanium and other cubic channels", "design": {"channel": "Ge7Sn", "host": "Mg", "guest": "Si", "share": 0.5, "nitrogen": 0}, "what": "one periodic stack of amorphous MgSiO₃ and Ge₇Sn(001), with two interfaces", "formula": "Mg31Sn12Ge76O109Si31", "method": "A stack is periodic, with two abrupt interfaces on Ge₇Sn(001), and has no native oxide, interlayer, hydrogen or fixed charge. The insulator has just enough extra anions to take the electrons of the faces' cut bonds. The channel is an unstrained, ordered cell of eight atoms, and not a random alloy. The insulator was melted and quenched between the faces by the learned potential PET-MAD, with every mass set to 25 u, under restraints that keep the channel whole, its back bonds free of anions, the anions apart and the film unpolarised. Then r²SCAN relaxed it for up to about eight steps at one k-point, with the channel's inner planes held, and lined up the two sides by the potentials at their atoms. The insulator's edges are medians over 6 cells of the glass alone, which PET-MAD quenched and r²SCAN relaxed. They are from PBE0 with 1/ε∞ of exact exchange, in one snapshot of PET-MAD's zero-point and 300 K vibrations. The channel's edges are HSE06's at r²SCAN's lattice, with the valence edge raised as spin–orbit coupling raises r²SCAN's. The code is our DFT code, but for the channel's lattice and spin–orbit shift and the glass's ε∞, which are VASP's.", "check_against_measurements": {"summary": "This method failed its check, against internal photoemission from one group on 12 channels and photoemission from seven groups on silicon. Between channels, a change in the insulator's conduction edge over the channel's valence edge was 0.68 eV off (root mean square), where 0.5 was allowed and predicting no change gives 0.70. A change of insulator was 0.69 eV off for electrons, against 0.64, and 0.87 for holes, against 0.92. Without silica, both were about twice as far off as predicting no change. Against internal photoemission, the conduction edges of insulators other than silica lay 0.5 eV too low on silicon, on average, and 0.5 eV too high on germanium. Barriers for holes were 0.7 eV too high on average, and Al₂O₃'s and HfO₂'s on silicon 0.9 to 2.3 eV too high. Nine of the alloy channels weren't compared, SiGe among them. The channel's gap, which the barrier for electrons subtracts, is unchecked, as are the density, the permittivity and the bonds.", "properties": {}}, "caveats": ["The potential feels no long-range field, and it sets where the ions near the interface end up, and so the interface's dipole. Melting eight pairs again in r²SCAN moved their mean barriers by up to 0.7 eV, and the standard errors leave that out.", "A stack has a gap if r²SCAN gives it over 0.3 eV at its one k-point. The others are averaged in, and the mean is unsound if they are the majority.", "By our own rule, a cell is partly crystallised if its cations' strongest Bragg peak is over half a perfect crystal's. Glassy ones have 0.15 to 0.4 of it, and some lie between.", "The hybrid's gaps of these glasses can miss those of real films by about 2 eV either way. Silica's is 9.9 eV against a measured 8.9 (Afanas'ev and Stesmans, 2000)."], "caution": "Some of these results are doubtful; see the notes after them.", "this_stack": {"electron_barrier_ev": 3.978, "hole_barrier_ev": 3.864, "r2scan_gap_at_one_k_point_ev": 0.064}, "mean_of_all_stacks": {"electron_barrier_ev": 3.908, "hole_barrier_ev": 3.934, "percent_with_a_gap": 70.0}, "partly_crystallised": false, "strongest_bragg_peak_of_the_cations": 0.167, "mean_atom_of_the_channel_faces": {"bonds_to_insulator_anions": 2.0, "bonds_to_insulator_cations": 0.188, "bonds_along_the_face": 0.125, "share_with_under_four_bonds": 0.062}, "largest_force_left_ev_angstrom": 0.105, "quench_ps": 14.7, "structure_from_learned_potential": {"lattice_angstrom": [[11.592, 0.0, 0.0], [0.0, 11.592, 0.0], [0.0, 0.0, 33.403]], "sites_fractional": [["Ge", 0.032, 0.0415, 0.4401], ["Ge", 0.2433, 0.2553, 0.4435], ["Ge", 0.9972, 0.4371, 0.4401], ["Ge", 0.2367, 0.7898, 0.4405], ["Ge", 0.472, 0.9653, 0.4411], ["Ge", 0.7485, 0.2822, 0.438], ["Ge", 0.5272, 0.5292, 0.4349], ["Ge", 0.7368, 0.7339, 0.4459], ["Ge", 0.1296, 0.3527, 0.3883], ["Sn", 0.3803, 0.1279, 0.3951], ["Ge", 0.1261, 0.8977, 0.3902], ["Sn", 0.3559, 0.6329, 0.397], ["Ge", 0.6315, 0.3914, 0.3891], ["Sn", 0.8626, 0.1244, 0.3961], ["Ge", 0.6195, 0.8642, 0.3964], ["Sn", 0.8931, 0.621, 0.4012], ["Ge", 0.9938, 0.2447, 0.3467], ["Ge", 0.253, 0.0056, 0.3461], ["Ge", 0.0053, 0.7586, 0.3506], ["Ge", 0.2425, 0.4945, 0.3486], ["Ge", 0.5072, 0.2592, 0.3488], ["Ge", 0.7392, 0.9894, 0.3502], ["Ge", 0.4979, 0.7483, 0.3493], ["Ge", 0.76, 0.5086, 0.348], ["Ge", 0.125, 0.125, 0.3051], ["Ge", 0.375, 0.375, 0.3051], ["Ge", 0.125, 0.625, 0.3051], ["Ge", 0.375, 0.875, 0.3051], ["Ge", 0.625, 0.125, 0.3051], ["Ge", 0.875, 0.375, 0.3051], ["Ge", 0.625, 0.625, 0.3051], ["Ge", 0.875, 0.875, 0.3051], ["Ge", 0.0041, 0.9959, 0.2632], ["Ge", 0.2459, 0.2541, 0.2632], ["Ge", 0.0041, 0.4959, 0.2632], ["Ge", 0.2459, 0.7541, 0.2632], ["Ge", 0.5041, 0.9959, 0.2632], ["Ge", 0.7459, 0.2541, 0.2632], ["Ge", 0.5041, 0.4959, 0.2632], ["Ge", 0.7459, 0.7541, 0.2632], ["Ge", 0.125, 0.375, 0.2183], ["Sn", 0.375, 0.125, 0.2183], ["Ge", 0.125, 0.875, 0.2183], ["Sn", 0.375, 0.625, 0.2183], ["Ge", 0.625, 0.375, 0.2183], ["Sn", 0.875, 0.125, 0.2183], ["Ge", 0.625, 0.875, 0.2183], ["Sn", 0.875, 0.625, 0.2183], ["Ge", 0.0041, 0.2541, 0.1735], ["Ge", 0.2459, 0.9959, 0.1735], ["Ge", 0.0041, 0.7541, 0.1735], ["Ge", 0.2459, 0.4959, 0.1735], ["Ge", 0.5041, 0.2541, 0.1735], ["Ge", 0.7459, 0.9959, 0.1735], ["Ge", 0.5041, 0.7541, 0.1735], ["Ge", 0.7459, 0.4959, 0.1735], ["Ge", 0.125, 0.125, 0.1316], ["Ge", 0.375, 0.375, 0.1316], ["Ge", 0.125, 0.625, 0.1316], ["Ge", 0.375, 0.875, 0.1316], ["Ge", 0.625, 0.125, 0.1316], ["Ge", 0.875, 0.375, 0.1316], ["Ge", 0.625, 0.625, 0.1316], ["Ge", 0.875, 0.875, 0.1316], ["Ge", 0.0002, 0.0071, 0.0887], ["Ge", 0.2439, 0.2551, 0.0889], ["Ge", 0.0031, 0.4997, 0.0932], ["Ge", 0.2478, 0.7443, 0.0889], ["Ge", 0.501, 0.0057, 0.0884], ["Ge", 0.7554, 0.2444, 0.0895], ["Ge", 0.5082, 0.4917, 0.089], ["Ge", 0.7405, 0.7571, 0.0912], ["Ge", 0.1443, 0.4088, 0.0503], ["Sn", 0.3764, 0.1346, 0.0401], ["Ge", 0.1319, 0.8818, 0.0503], ["Sn", 0.3465, 0.5782, 0.0424], ["Ge", 0.6372, 0.3688, 0.0474], ["Sn", 0.8669, 0.1202, 0.0357], ["Ge", 0.6318, 0.8863, 0.0463], ["Sn", 0.8788, 0.6333, 0.0487], ["Ge", 0.9959, 0.3016, 0.0083], ["Ge", 0.2747, 0.9607, 0.003], ["Ge", 0.981, 0.7972, 0.0104], ["Ge", 0.3322, 0.4726, 0.97], ["Ge", 0.5295, 0.2536, 0.9976], ["Ge", 0.7985, 0.9058, 0.9919], ["Ge", 0.4804, 0.7595, 0.0141], ["Ge", 0.7766, 0.4796, 0.0035], ["O", 0.191, 0.5637, 0.9805], ["Si", 0.9248, 0.2361, 0.6644], ["O", 0.6927, 0.544, 0.9605], ["Mg", 0.7986, 0.7707, 0.5514], ["O", 0.2249, 0.6156, 0.5744], ["O", 0.6235, 0.1376, 0.7312], ["Mg", 0.8954, 0.2966, 0.7897], ["O", 0.0433, 0.3305, 0.9073], ["O", 0.743, 0.4088, 0.5571], ["O", 0.8349, 0.794, 0.7606], ["Si", 0.0771, 0.3347, 0.5266], ["Mg", 0.607, 0.3991, 0.5177], ["O", 0.6266, 0.166, 0.9735], ["O", 0.6036, 0.9821, 0.8934], ["O", 0.8272, 0.4922, 0.6911], ["O", 0.0323, 0.8261, 0.627], ["O", 0.0398, 0.2132, 0.7747], ["Mg", 0.6884, 0.0966, 0.9264], ["O", 0.8614, 0.3773, 0.4537], ["O", 0.6332, 0.2915, 0.8368], ["Mg", 0.1265, 0.811, 0.8874], ["Mg", 0.5432, 0.4129, 0.6567], ["O", 0.6838, 0.0218, 0.6361], ["Mg", 0.317, 0.8503, 0.8378], ["Si", 0.2766, 0.5555, 0.7458], ["O", 0.1583, 0.9891, 0.7254], ["O", 0.9667, 0.614, 0.6477], ["Mg", 0.9065, 0.8061, 0.8204], ["Si", 0.2884, 0.7411, 0.5659], ["O", 0.0967, 0.2335, 0.9761], ["Mg", 0.6118, 0.2935, 0.7718], ["O", 0.0012, 0.3066, 0.6969], ["O", 0.7517, 0.7516, 0.9848], ["O", 0.58, 0.0877, 0.5708], ["Mg", 0.3856, 0.7254, 0.9292], ["Si", 0.1303, 0.6502, 0.9492], ["O", 0.2955, 0.3937, 0.5833], ["O", 0.5264, 0.2793, 0.5451], ["O", 0.7846, 0.9618, 0.9434], ["O", 0.205, 0.1651, 0.911], ["Si", 0.7225, 0.7139, 0.7741], ["O", 0.4869, 0.4728, 0.4808], ["Mg", 0.7864, 0.5997, 0.6443], ["O", 0.2833, 0.8537, 0.7774], ["O", 0.9952, 0.7856, 0.7026], ["Si", 0.7421, 0.4649, 0.7266], ["O", 0.0128, 0.1232, 0.6554], ["O", 0.8048, 0.1115, 0.5698], ["O", 0.2447, 0.4916, 0.84], ["O", 0.9048, 0.9922, 0.7292], ["O", 0.5526, 0.7557, 0.6496], ["O", 0.2341, 0.2251, 0.7131], ["O", 0.1799, 0.8322, 0.563], ["O", 0.815, 0.7701, 0.6552], ["O", 0.0389, 0.8601, 0.7763], ["Si", 0.8613, 0.0795, 0.8366], ["O", 0.4312, 0.8215, 0.8854], ["O", 0.0815, 0.435, 0.5619], ["O", 0.7276, 0.3263, 0.9098], ["Si", 0.9787, 0.6164, 0.8775], ["O", 0.9991, 0.113, 0.8426], ["O", 0.2018, 0.9881, 0.9581], ["O", 0.3924, 0.0342, 0.9159], ["Mg", 0.9853, 0.823, 0.4945], ["Si", 0.0591, 0.8713, 0.5825], ["O", 0.0564, 0.017, 0.5848], ["O", 0.0765, 0.581, 0.9108], ["O", 0.36, 0.814, 0.6859], ["Mg", 0.8957, 0.3965, 0.9111], ["O", 0.774, 0.6326, 0.583], ["O", 0.421, 0.3554, 0.8564], ["O", 0.5566, 0.2531, 0.6286], ["O", 0.3913, 0.6304, 0.7482], ["O", 0.368, 0.7253, 0.5281], ["O", 0.1569, 0.2156, 0.6043], ["Mg", 0.7426, 0.8823, 0.8906], ["O", 0.2107, 0.559, 0.7033], ["Si", 0.1684, 0.5993, 0.8251], ["Mg", 0.3142, 0.4456, 0.8888], ["O", 0.4229, 0.0134, 0.7263], ["O", 0.5436, 0.0168, 0.4817], ["Si", 0.7028, 0.0287, 0.5877], ["Mg", 0.3409, 0.1074, 0.8141], ["O", 0.8579, 0.3426, 0.8451], ["O", 0.425, 0.9886, 0.8389], ["O", 0.2528, 0.3686, 0.9382], ["O", 0.167, 0.4882, 0.6346], ["O", 0.712, 0.8939, 0.5763], ["O", 0.9719, 0.2481, 0.5352], ["Mg", 0.5449, 0.5687, 0.7538], ["Si", 0.2764, 0.5207, 0.663], ["O", 0.1767, 0.0327, 0.8011], ["O", 0.8903, 0.3954, 0.9783], ["O", 0.8621, 0.5515, 0.8892], ["O", 0.3578, 0.7842, 0.6056], ["Mg", 0.8464, 0.2892, 0.5736], ["O", 0.2008, 0.2624, 0.5307], ["O", 0.1247, 0.759, 0.4724], ["O", 0.8073, 0.1892, 0.6848], ["Mg", 0.9526, 0.0774, 0.5389], ["O", 0.3771, 0.606, 0.6497], ["Si", 0.251, 0.034, 0.9148], ["Si", 0.687, 0.5227, 0.5788], ["Mg", 0.0854, 0.158, 0.718], ["O", 0.2082, 0.951, 0.8792], ["O", 0.0304, 0.577, 0.834], ["O", 0.9833, 0.9923, 0.4871], ["Mg", 0.4868, 0.6255, 0.5129], ["O", 0.692, 0.725, 0.9076], ["Mg", 0.719, 0.61, 0.8658], ["Si", 0.9536, 0.7485, 0.6573], ["Si", 0.9422, 0.8645, 0.7374], ["O", 0.2175, 0.226, 0.8253], ["O", 0.1314, 0.1505, 0.4542], ["O", 0.2175, 0.7445, 0.9316], ["O", 0.7318, 0.5805, 0.7571], ["O", 0.5955, 0.4966, 0.8719], ["Mg", 0.2907, 0.9704, 0.6884], ["O", 0.7688, 0.3562, 0.7564], ["O", 0.48, 0.3659, 0.9644], ["O", 0.9683, 0.7568, 0.874], ["Si", 0.5096, 0.2071, 0.5854], ["Si", 0.3311, 0.3162, 0.7118], ["Mg", 0.3091, 0.3593, 0.8095], ["Si", 0.4703, 0.9569, 0.8836], ["O", 0.179, 0.5935, 0.7768], ["Si", 0.1036, 0.1532, 0.8121], ["Si", 0.1903, 0.488, 0.5856], ["O", 0.0188, 0.7199, 0.9666], ["Mg", 0.4233, 0.8078, 0.7413], ["O", 0.2177, 0.022, 0.6418], ["O", 0.5342, 0.4434, 0.7945], ["O", 0.6121, 0.6476, 0.4612], ["O", 0.8137, 0.7713, 0.4898], ["O", 0.3138, 0.4126, 0.751], ["O", 0.9562, 0.8393, 0.5519], ["Si", 0.1434, 0.2751, 0.932], ["Si", 0.5422, 0.4045, 0.8405], ["O", 0.7821, 0.142, 0.8733], ["Si", 0.7501, 0.2798, 0.8646], ["O", 0.3541, 0.4044, 0.6735], ["Si", 0.4829, 0.1321, 0.7376], ["Si", 0.1676, 0.9269, 0.7677], ["O", 0.3867, 0.5504, 0.9279], ["O", 0.371, 0.1789, 0.5856], ["Si", 0.1166, 0.092, 0.6232], ["Mg", 0.6804, 0.847, 0.6349], ["O", 0.4549, 0.2494, 0.7096], ["Mg", 0.7918, 0.107, 0.7373], ["O", 0.6701, 0.2648, 0.4819], ["O", 0.2058, 0.7211, 0.8446], ["O", 0.7537, 0.7109, 0.8218], ["O", 0.6542, 0.4986, 0.6258], ["Si", 0.4164, 0.7466, 0.6477], ["Mg", 0.6517, 0.1578, 0.6671], ["Mg", 0.9831, 0.4556, 0.6653], ["O", 0.5916, 0.7455, 0.7621], ["O", 0.5787, 0.5481, 0.5501], ["O", 0.8386, 0.9443, 0.8444], ["O", 0.3755, 0.8491, 0.9886], ["O", 0.8146, 0.1391, 0.7958], ["Mg", 0.5971, 0.4297, 0.927], ["O", 0.3531, 0.8787, 0.4583], ["O", 0.5353, 0.7121, 0.9649], ["Si", 0.2609, 0.2584, 0.5754], ["O", 0.9072, 0.322, 0.627], ["Si", 0.671, 0.6867, 0.9529], ["Mg", 0.5833, 0.1477, 0.5112], ["O", 0.0749, 0.4079, 0.485], ["O", 0.6055, 0.4512, 0.7129], ["O", 0.4553, 0.1891, 0.7816]]}, "structure_after_r2scan": {"lattice_angstrom": [[11.592, 0.0, 0.0], [0.0, 11.592, 0.0], [0.0, 0.0, 33.403]], "sites_fractional": [["Ge", 0.0302, 0.0355, 0.4391], ["Ge", 0.2402, 0.2504, 0.4562], ["Ge", 0.0007, 0.4301, 0.4367], ["Ge", 0.2361, 0.7871, 0.439], ["Ge", 0.4658, 0.9716, 0.4381], ["Ge", 0.7471, 0.2816, 0.4353], ["Ge", 0.5248, 0.5249, 0.4319], ["Ge", 0.7318, 0.7311, 0.4434], ["Ge", 0.1473, 0.3433, 0.3875], ["Sn", 0.3653, 0.1411, 0.3929], ["Ge", 0.1252, 0.8949, 0.3891], ["Sn", 0.3561, 0.6325, 0.3956], ["Ge", 0.6292, 0.389, 0.3869], ["Sn", 0.8655, 0.1256, 0.395], ["Ge", 0.6177, 0.8683, 0.3935], ["Sn", 0.8919, 0.6197, 0.3987], ["Ge", 0.9988, 0.2485, 0.347], ["Ge", 0.2519, 0.0046, 0.3457], ["Ge", 0.0058, 0.7583, 0.3493], ["Ge", 0.2433, 0.494, 0.3474], ["Ge", 0.5055, 0.2573, 0.3473], ["Ge", 0.7413, 0.9917, 0.349], ["Ge", 0.4973, 0.7489, 0.3484], ["Ge", 0.7585, 0.5063, 0.347], ["Ge", 0.125, 0.125, 0.3051], ["Ge", 0.375, 0.375, 0.3051], ["Ge", 0.125, 0.625, 0.3051], ["Ge", 0.375, 0.875, 0.3051], ["Ge", 0.625, 0.125, 0.3051], ["Ge", 0.875, 0.375, 0.3051], ["Ge", 0.625, 0.625, 0.3051], ["Ge", 0.875, 0.875, 0.3051], ["Ge", 0.0041, 0.9959, 0.2632], ["Ge", 0.2459, 0.2541, 0.2632], ["Ge", 0.0041, 0.4959, 0.2632], ["Ge", 0.2459, 0.7541, 0.2632], ["Ge", 0.5041, 0.9959, 0.2632], ["Ge", 0.7459, 0.2541, 0.2632], ["Ge", 0.5041, 0.4959, 0.2632], ["Ge", 0.7459, 0.7541, 0.2632], ["Ge", 0.125, 0.375, 0.2183], ["Sn", 0.375, 0.125, 0.2183], ["Ge", 0.125, 0.875, 0.2183], ["Sn", 0.375, 0.625, 0.2183], ["Ge", 0.625, 0.375, 0.2183], ["Sn", 0.875, 0.125, 0.2183], ["Ge", 0.625, 0.875, 0.2183], ["Sn", 0.875, 0.625, 0.2183], ["Ge", 0.0041, 0.2541, 0.1735], ["Ge", 0.2459, 0.9959, 0.1735], ["Ge", 0.0041, 0.7541, 0.1735], ["Ge", 0.2459, 0.4959, 0.1735], ["Ge", 0.5041, 0.2541, 0.1735], ["Ge", 0.7459, 0.9959, 0.1735], ["Ge", 0.5041, 0.7541, 0.1735], ["Ge", 0.7459, 0.4959, 0.1735], ["Ge", 0.125, 0.125, 0.1316], ["Ge", 0.375, 0.375, 0.1316], ["Ge", 0.125, 0.625, 0.1316], ["Ge", 0.375, 0.875, 0.1316], ["Ge", 0.625, 0.125, 0.1316], ["Ge", 0.875, 0.375, 0.1316], ["Ge", 0.625, 0.625, 0.1316], ["Ge", 0.875, 0.875, 0.1316], ["Ge", 0.0024, 0.0051, 0.0877], ["Ge", 0.2477, 0.2529, 0.0879], ["Ge", 0.0035, 0.5009, 0.0927], ["Ge", 0.2479, 0.7424, 0.0886], ["Ge", 0.5021, 0.004, 0.0875], ["Ge", 0.7569, 0.2417, 0.0889], ["Ge", 0.509, 0.4904, 0.0888], ["Ge", 0.7393, 0.7556, 0.0915], ["Ge", 0.141, 0.4024, 0.05], ["Sn", 0.3739, 0.127, 0.0368], ["Ge", 0.1286, 0.8739, 0.0483], ["Sn", 0.3479, 0.5771, 0.0424], ["Ge", 0.6358, 0.3643, 0.0466], ["Sn", 0.8676, 0.1159, 0.0345], ["Ge", 0.6282, 0.8795, 0.0453], ["Sn", 0.875, 0.6315, 0.0485], ["Ge", 0.9955, 0.2971, 0.0081], ["Ge", 0.2683, 0.9529, 0.0002], ["Ge", 0.9731, 0.792, 0.0084], ["Ge", 0.317, 0.475, 0.9675], ["Ge", 0.516, 0.2644, 0.9954], ["Ge", 0.7871, 0.9007, 0.9902], ["Ge", 0.4762, 0.7552, 0.012], ["Ge", 0.7743, 0.478, 0.0038], ["O", 0.1743, 0.5529, 0.9786], ["Si", 0.9145, 0.2233, 0.6624], ["O", 0.6911, 0.5335, 0.9594], ["Mg", 0.7913, 0.7643, 0.5487], ["O", 0.2139, 0.607, 0.5683], ["O", 0.6138, 0.1148, 0.7252], ["Mg", 0.8879, 0.2796, 0.7782], ["O", 0.0397, 0.3272, 0.9047], ["O", 0.7366, 0.4032, 0.5529], ["O", 0.8272, 0.7725, 0.7583], ["Si", 0.0636, 0.3241, 0.5256], ["Mg", 0.5994, 0.3936, 0.5146], ["O", 0.6012, 0.2226, 0.9542], ["O", 0.5934, 0.9783, 0.8895], ["O", 0.8123, 0.4829, 0.6877], ["O", 0.0277, 0.8125, 0.6244], ["O", 0.0309, 0.189, 0.7687], ["Mg", 0.6757, 0.0991, 0.921], ["O", 0.8605, 0.3801, 0.4474], ["O", 0.629, 0.2803, 0.8387], ["Mg", 0.1181, 0.8043, 0.8846], ["Mg", 0.5324, 0.409, 0.6529], ["O", 0.672, 0.0136, 0.6325], ["Mg", 0.3091, 0.8396, 0.8341], ["Si", 0.2675, 0.5422, 0.7431], ["O", 0.1489, 0.9721, 0.7213], ["O", 0.9558, 0.5997, 0.643], ["Mg", 0.8925, 0.7943, 0.818], ["Si", 0.2784, 0.7332, 0.5618], ["O", 0.09, 0.2287, 0.9738], ["Mg", 0.611, 0.2687, 0.7759], ["O", 0.9857, 0.2964, 0.6956], ["O", 0.7434, 0.7459, 0.982], ["O", 0.567, 0.0778, 0.5675], ["Mg", 0.3734, 0.7263, 0.9286], ["Si", 0.1177, 0.6436, 0.9473], ["O", 0.2852, 0.3856, 0.5783], ["O", 0.5212, 0.2711, 0.5416], ["O", 0.7636, 0.9613, 0.9427], ["O", 0.1977, 0.1599, 0.9081], ["Si", 0.7131, 0.6955, 0.7723], ["O", 0.4803, 0.4672, 0.4771], ["Mg", 0.7737, 0.5914, 0.6415], ["O", 0.2746, 0.8369, 0.7731], ["O", 0.9881, 0.7632, 0.6997], ["Si", 0.7256, 0.4521, 0.7228], ["O", 0.0075, 0.1135, 0.6538], ["O", 0.7886, 0.1036, 0.5649], ["O", 0.2366, 0.4833, 0.8372], ["O", 0.8911, 0.967, 0.7236], ["O", 0.5479, 0.7429, 0.6431], ["O", 0.2229, 0.2161, 0.7069], ["O", 0.171, 0.8256, 0.5598], ["O", 0.8092, 0.7613, 0.6511], ["O", 0.0301, 0.8441, 0.7726], ["Si", 0.8497, 0.0673, 0.832], ["O", 0.4219, 0.8148, 0.8832], ["O", 0.0702, 0.427, 0.5592], ["O", 0.7505, 0.3274, 0.9048], ["Si", 0.9705, 0.6099, 0.8743], ["O", 0.9888, 0.0952, 0.8372], ["O", 0.1953, 0.9833, 0.9557], ["O", 0.3838, 0.0285, 0.9121], ["Mg", 0.9817, 0.8166, 0.4928], ["Si", 0.0516, 0.8636, 0.5807], ["O", 0.0471, 0.0092, 0.5831], ["O", 0.067, 0.5748, 0.9083], ["O", 0.3567, 0.8001, 0.6816], ["Mg", 0.9, 0.4023, 0.9159], ["O", 0.7669, 0.6255, 0.579], ["O", 0.41, 0.3425, 0.8544], ["O", 0.5476, 0.2456, 0.6248], ["O", 0.383, 0.6157, 0.7458], ["O", 0.3554, 0.7206, 0.5228], ["O", 0.1486, 0.2079, 0.6029], ["Mg", 0.7292, 0.8749, 0.8891], ["O", 0.205, 0.5491, 0.7], ["Si", 0.1601, 0.5909, 0.8222], ["Mg", 0.3076, 0.4408, 0.8867], ["O", 0.4079, 0.0029, 0.7241], ["O", 0.5451, 0.0183, 0.4774], ["Si", 0.6893, 0.0196, 0.5844], ["Mg", 0.333, 0.094, 0.8084], ["O", 0.8546, 0.3313, 0.832], ["O", 0.4155, 0.9774, 0.8349], ["O", 0.2491, 0.3606, 0.937], ["O", 0.162, 0.4823, 0.6308], ["O", 0.7016, 0.8858, 0.5725], ["O", 0.9578, 0.2386, 0.5328], ["Mg", 0.5343, 0.5514, 0.7531], ["Si", 0.2708, 0.5104, 0.6599], ["O", 0.1689, 0.0151, 0.7972], ["O", 0.8899, 0.3944, 0.9792], ["O", 0.8556, 0.543, 0.8862], ["O", 0.3501, 0.7708, 0.6013], ["Mg", 0.8325, 0.2799, 0.5716], ["O", 0.1862, 0.2487, 0.529], ["O", 0.1204, 0.7544, 0.4692], ["O", 0.7985, 0.1709, 0.6814], ["Mg", 0.9404, 0.0665, 0.5375], ["O", 0.373, 0.5928, 0.6454], ["Si", 0.2425, 0.0285, 0.9119], ["Si", 0.6801, 0.5163, 0.5749], ["Mg", 0.08, 0.1408, 0.7139], ["O", 0.1987, 0.9448, 0.8767], ["O", 0.0223, 0.5712, 0.8309], ["O", 0.9759, 0.9855, 0.485], ["Mg", 0.4749, 0.6172, 0.5103], ["O", 0.6834, 0.7146, 0.9059], ["Mg", 0.7073, 0.595, 0.8651], ["Si", 0.9465, 0.7338, 0.6539], ["Si", 0.933, 0.8425, 0.7343], ["O", 0.2072, 0.2107, 0.8196], ["O", 0.1344, 0.1381, 0.4539], ["O", 0.2029, 0.7414, 0.931], ["O", 0.7216, 0.5621, 0.7557], ["O", 0.5848, 0.4788, 0.8744], ["Mg", 0.2831, 0.955, 0.6852], ["O", 0.75, 0.3372, 0.7496], ["O", 0.4599, 0.3912, 0.9699], ["O", 0.9599, 0.75, 0.8711], ["Si", 0.5002, 0.1992, 0.5819], ["Si", 0.3226, 0.3042, 0.7084], ["Mg", 0.2971, 0.3484, 0.808], ["Si", 0.4602, 0.9499, 0.88], ["O", 0.1693, 0.5818, 0.7737], ["Si", 0.0939, 0.1351, 0.8073], ["Si", 0.1811, 0.481, 0.5822], ["O", 0.0041, 0.7089, 0.965], ["Mg", 0.4151, 0.7898, 0.7382], ["O", 0.2122, 0.0107, 0.6383], ["O", 0.5313, 0.4286, 0.7946], ["O", 0.6096, 0.6419, 0.4572], ["O", 0.8092, 0.7662, 0.4869], ["O", 0.304, 0.3993, 0.748], ["O", 0.948, 0.8349, 0.5497], ["Si", 0.1379, 0.2697, 0.9299], ["Si", 0.5345, 0.3904, 0.841], ["O", 0.7806, 0.1368, 0.869], ["Si", 0.7601, 0.2773, 0.8599], ["O", 0.3461, 0.3929, 0.6701], ["Si", 0.4756, 0.1185, 0.7342], ["Si", 0.1586, 0.91, 0.7637], ["O", 0.3608, 0.5555, 0.9255], ["O", 0.3618, 0.171, 0.5815], ["Si", 0.1102, 0.0828, 0.6214], ["Mg", 0.6743, 0.8397, 0.632], ["O", 0.4455, 0.2362, 0.707], ["Mg", 0.779, 0.0808, 0.7325], ["O", 0.67, 0.2634, 0.4792], ["O", 0.1982, 0.7125, 0.8418], ["O", 0.7418, 0.6947, 0.82], ["O", 0.6458, 0.4894, 0.6213], ["Si", 0.4116, 0.7333, 0.6432], ["Mg", 0.6403, 0.149, 0.6645], ["Mg", 0.9659, 0.4435, 0.6637], ["O", 0.5834, 0.7303, 0.7592], ["O", 0.5716, 0.5423, 0.5462], ["O", 0.8232, 0.9332, 0.8413], ["O", 0.3713, 0.8427, 0.9852], ["O", 0.801, 0.1216, 0.7902], ["Mg", 0.6067, 0.3941, 0.9285], ["O", 0.3495, 0.8829, 0.4547], ["O", 0.528, 0.7001, 0.9636], ["Si", 0.2508, 0.2494, 0.5734], ["O", 0.897, 0.3074, 0.6245], ["Si", 0.6638, 0.6756, 0.9512], ["Mg", 0.59, 0.1428, 0.5096], ["O", 0.0713, 0.3888, 0.4822], ["O", 0.5904, 0.4495, 0.7078], ["O", 0.4567, 0.1734, 0.779]]}, "definitions": "The barrier for holes is the channel's valence edge less the insulator's, and that for electrons is the insulator's conduction edge less the channel's. By our own rule, the glass's valence edge passes over one filled level for every 20 anions, which in oxides usually puts it 0.2 to 0.7 eV under the highest, and with nitrogen can put it further. Its conduction edge passes over up to as many empty levels that are spread over fewer than ten atoms.", "notes_on_the_results": {"caveats": ["The channel has next to no gap in this calculation, and any that the real one has would lower the barrier for electrons."]}, "run_times": ["r²SCAN and HSE06 on the channel's crystal in our DFT code (8 atoms): 55 s on 16 vCPUs (Intel Xeon).", "melt, quench and vibrations of the glass with PET-MAD, 6 runs (120 atoms): 3,242 to 4,259 s each on 4 vCPUs (AMD EPYC).", "r²SCAN relaxation of the glass in our DFT code, 6 runs (120 atoms): 161 to 710 s each on 16 vCPUs (Intel Xeon).", "levels of the glass in our DFT code, once with HSE06 and twice with dielectric-dependent PBE0, 6 runs (120 atoms): 285 to 844 s each on 16 vCPUs (AMD EPYC, Intel Xeon).", "melt and quench of the insulator on the channel with PET-MAD, 10 runs (259 atoms): 1,016 to 1,656 s each on 16 vCPUs (AMD EPYC).", "r²SCAN relaxation of the stack in our DFT code, 10 runs (259 atoms): 258 to 448 s each on 16 vCPUs (AMD EPYC, Intel Xeon)."]}